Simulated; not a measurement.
{"formula": "PI3", "space_group": "P-31m", "property": "band gap", "method": {"name": "HSE06, without phonons or spin–orbit coupling, but for the values that name the coupling", "program": "dft", "known_error": "In our tests on 150 semiconductors to which it gave 1 to 4 eV, HSE06 missed the measured gap by 0.3 eV on average, and was up to about 1 eV too narrow in ionic ones."}, "notes": ["HSE06's band edges were sought on its k-mesh, at points where the ground state's bands lie at or near their edges, and where its own levels pointed to a narrower gap. So a place that symmetry doesn't fix is usually taken from those bands, and is only rough.", "The change that spin–orbit coupling makes to the gap is from HSE06 made self-consistent with it.", "In our tests on 16 gaps under 4 eV, HSE06 with the coupling was 0.2 eV narrower than measured on average, and it can be 1 eV narrower in an ionic crystal.", "Coordinates of k are in the reciprocal axes of the conventional cell."], "values": {"band_gap_eV": 2.27, "gap_type": "indirect", "valence_top_at": "near k = (0.16, 0, 0.5)", "conduction_bottom_at": "A", "least_direct_gap_eV": 2.33, "least_direct_gap_at": "near k = (0.16, 0, 0.5)", "band_gap_with_spin_orbit_eV": 2.01, "least_direct_gap_with_spin_orbit_eV": 2.09}, "structure": {"cell": {"a": 6.931, "c": 6.782}, "sites": [["P", "2c", "1/3", "2/3", 0], ["I", "6k", 0.3463, 0, 0.2379]], "relaxed_in": "r²SCAN+rVV10", "starting_structure": "a guess, made by putting other elements into another crystal's structure, and relaxing or resizing it with learned potentials"}, "ground_state": {"method": "r²SCAN+rVV10", "program": "dft", "energy_above_hull_meV_per_atom": 52, "band_gap_eV": 1.86, "band_gap_with_spin_orbit_eV": 1.63, "magnetic_order": "none"}, "notes_on_the_results": {"notes": ["At their nearest, the two edges' k-points lie 0.16 Å⁻¹ apart.", "The remaining notes are on the crystal's structure and ground state.", "Another structure of this formula, one built by analogy with a form of AsI₃, in space group R-3, made of separate PI₃ molecules, lies 51 meV per atom below the crystal.", "Another structure of this formula, one from the Materials Project in space group P6_3, made of separate PI₃ molecules, lies 40 meV per atom below the crystal."]}, "run_times": {"this_property": ["HSE06 single point with band energies, 2 runs (8 atoms, bands at 3 k-points): 19 s (3×3×3 k-mesh) and 37 s (4×4×4 k-mesh) on 16 vCPUs (Intel Xeon).", "HSE06+SOC single point with band energies (8 atoms, 3×3×3 k-mesh, bands at 3 k-points): 3.1 min on 16 vCPUs (Intel Xeon).", "Together these used 65 vCPU-minutes."]}}